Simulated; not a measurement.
{"formula": "MgCdSn2P4", "space_group": "I-4", "property": "Seebeck coefficient against doping and temperature", "of": {"carriers": "electrons"}, "method": {"name": "Boltzmann equation at a constant relaxation time, on r²SCAN's bands with spin–orbit coupling and without rVV10", "program": "The DFT code and BoltzTraP2 26.3.1"}, "notes": ["BoltzTraP2 interpolated the bands from 298 k-points that symmetry leaves distinct, and misses further points near the edges by about 2 meV.", "Each mass is that of one parabolic band with as many electrons and the same conductivity or Seebeck coefficient.", "The values without an axis are for grains of all orientations side by side.", "While one sign of carrier conducts, the coefficient depends on how the relaxation time changes with energy, and not on its length. The second set of values has scattering in proportion to the density of states, which in doped crystals missed measurements by more, nearly always falling short, and sometimes had the wrong sign.", "Doping only moves the Fermi level in the static crystal's bands, which is crude at 10²¹ per cm³. Phonon drag and polarons are left out, and whether the crystal can be so doped or so heated isn't calculated.", "The remaining notes are on the crystal's structure and ground state.", "The gap in r²SCAN+rVV10 is typically 20 to 30% too narrow, by our tests."], "caution": "Some of these results are doubtful; see the notes after them.", "structure": {"cell": {"a": 5.898, "c": 11.496}, "sites": [["Mg", "2a", 0, 0, 0], ["Cd", "2c", 0, 0.5, 0.25], ["Sn", "2b", 0, 0, 0.5], ["Sn", "2d", 0, 0.5, 0.75], ["P", "8g", 0.2447, 0.2529, 0.6236]], "relaxed_in": "r²SCAN+rVV10", "starting_structure": "a calculated one from the Open Quantum Materials Database"}, "values": {"net_doping_per_cm3": [1e+18, 1e+19, 1e+20, 1e+21], "seebeck_coefficient_microvolt_per_K": {"300 K": [-236, -85, -50, null], "600 K": [-333, -160, -107, null], "900 K": [-430, -252, -170, null]}, "seebeck_coefficient_with_scattering_by_density_of_states_microvolt_per_K": {"300 K": [-183, -45, 38, null], "600 K": [-267, -93, 28, null], "900 K": [-329, -143, -2, null]}, "seebeck_coefficient_by_axis_microvolt_per_K": {"a": {"300 K": [-237, -86, -52, null], "600 K": [-335, -161, -110, null], "900 K": [-433, -255, -174, null]}, "c": {"300 K": [-235, -83, -47, null], "600 K": [-330, -156, -101, null], "900 K": [-422, -244, -161, null]}}, "conductivity_over_relaxation_time_1e18_per_ohm_m_s": {"300 K": [0.2, 1.7, 10, null], "600 K": [0.17, 1.6, 9.8, null], "900 K": [0.14, 1.3, 8.5, null]}, "conductivity_over_relaxation_time_by_axis_1e18_per_ohm_m_s": {"a": {"300 K": [0.2, 1.8, 11, null], "600 K": [0.18, 1.6, 11, null], "900 K": [0.14, 1.3, 9.2, null]}, "c": {"300 K": [0.18, 1.6, 8.9, null], "600 K": [0.16, 1.4, 8.3, null], "900 K": [0.12, 1.1, 7.2, null]}}, "undoped_seebeck_coefficient_microvolt_per_K": {"900 K": -409}, "undoped_seebeck_coefficient_with_scattering_by_density_of_states_microvolt_per_K": {"900 K": -743}, "undoped_seebeck_coefficient_by_axis_microvolt_per_K": {"a": {"900 K": -433}, "c": {"900 K": -355}}, "undoped_conductivity_over_relaxation_time_1e18_per_ohm_m_s": {"900 K": 0.0012}, "undoped_conductivity_over_relaxation_time_by_axis_1e18_per_ohm_m_s": {"a": {"900 K": 0.0012}, "c": {"900 K": 0.0011}}, "undoped_carriers_of_each_sign_per_cm3": {"900 K": 6700000000000000.0}, "fermi_level_above_the_conduction_band_bottom_eV": {"300 K": [0.0, 0.11, 0.38, null], "600 K": [-0.06, 0.09, 0.34, null], "900 K": [-0.17, 0.03, 0.27, null]}, "conductivity_mass_in_electron_masses": {"300 K": [0.14, 0.16, 0.27, null], "600 K": [0.16, 0.18, 0.29, null], "900 K": [0.21, 0.22, 0.33, null]}, "seebeck_mass_in_electron_masses": {"300 K": [0.13, 0.14, 0.37, null], "600 K": [0.14, 0.16, 0.42, null], "900 K": [0.2, 0.23, 0.53, null]}, "highest_power_factor_over_relaxation_time_1e10_W_per_m_K2_s": {"300 K": 8.5, "600 K": 37, "900 K": 71}, "doping_at_that_power_factor_per_cm3": {"300 K": 3e+20, "600 K": 4e+20, "900 K": 7e+20}, "seebeck_coefficient_at_that_power_factor_microvolt_per_K": {"300 K": -59, "600 K": -111, "900 K": -139}, "with_a_coefficient_of_at_least_100_microvolt_per_K": {"highest_power_factor_over_relaxation_time_1e10_W_per_m_K2_s": {"300 K": 1.4}, "doping_at_that_power_factor_per_cm3": {"300 K": 4e+18}, "seebeck_coefficient_at_that_power_factor_microvolt_per_K": {"300 K": -134}}, "gap_of_these_bands_eV": 1.36}, "ground_state": {"method": "r²SCAN+rVV10", "program": "dft", "energy_above_hull_meV_per_atom": 0, "magnetic_order": "none"}, "notes_on_the_results": {"notes": ["The bands have a gap of 1.36 eV, against a gap of 1.37 eV without spin–orbit coupling.", "Within 0.3 eV of their bottom, the conduction bands have minima at Γ (one valley).", "The undoped values hang on the gap, and the coefficient above all on the assumption that electrons and holes have the same relaxation time. At 900 K they hold only for a perfect crystal, since a real one's defects can outnumber so few carriers. At 300 and 600 K the gap is too wide for the sums to give them.", "A null Seebeck coefficient at one doping is where the Fermi level would lie over 0.5 eV beyond the gap, which wasn't calculated.", "The highest power factor is sought among the dopings of 10¹⁷ to 10²¹ per cm³ that give the coefficient the carriers' own sign, and leave the Fermi level within 0.5 eV of the gap. At 300, 600 and 900 K it is still rising at one of those limits. At 300 K its coefficient is under 100 μV/K in size, so the carriers' own conduction of heat would leave a poor thermoelectric."], "on_the_method": {"known_error": "In our only tests with gaps over 1 eV in r²SCAN, on three oxides and TiCoSb, whose gaps reach 2.2 eV, it fell short of all 14 measured coefficients, typically by a third."}}, "run_times": {"this_property": ["r²SCAN single point, 2 runs (8 atoms): 5 s (4×4×4 k-mesh) and 18 s (200 k-points) on 4 vCPUs.", "r²SCAN single point with band energies (8 atoms, 4×4×4 k-mesh, bands at 62 k-points): 6 s on 16 vCPUs (AMD EPYC).", "r²SCAN single point with band energies (8 atoms, 4×4×4 k-mesh, bands at 3 k-points): 5 s on 4 vCPUs (Intel Xeon 6975P-C).", "r²SCAN+SOC single point with band energies, 4 runs (8 atoms, 4×4×4 k-mesh): from 12 s (bands at 18 k-points) to 36 s (bands at 131 k-points) on 16 vCPUs (AMD EPYC), summing to 96 s.", "BoltzTraP2, band interpolation and Boltzmann transport (8 atoms, 16 bands, 298 irreducible k-points): 13 s on 4 vCPUs (AMD EPYC).", "BoltzTraP2, band interpolation and search for valleys (8 atoms, 16 bands, 298 irreducible k-points): 11 s on 4 vCPUs (AMD EPYC).", "Together these used 31 vCPU-minutes."]}}